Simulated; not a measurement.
{"formula": "Pt7InSb2", "space_group": "I4/mmm", "property": "orbital make-up of the electronic states", "method": {"name": "r²SCAN, with Löwdin's projections of the states", "program": "our DFT code", "known_error": "In our tests on 61 crystals, our DFT code and VASP agreed within 0.05 eV on a centre and 1 point on a share nine times in ten, but another choice of orbitals often changes a share by 10 to 60% of itself, and typically moves a centre by 0.1 eV, or by 0.3 for an early metal's d and 0.7 for a metal's p."}, "notes": ["Our DFT code projects the states on free atoms' orbitals, made orthogonal by Löwdin's method, and our own script averages over energy, so counts and shares are approximate.", "A shell's centre is the mean energy of the middle 80% of its filled states, over all its element's atoms, and its marks are the means around their 10% and 90% points. Its count includes its share of the bonds, so a formally empty shell has one too.", "Energies are from the Fermi level, and states are counted down to −12 eV, or −17 for In 5s, In 5p, Sb 5s and Sb 5p. A shell may have gaps between its marks, so its centre is a mean and needn't be a level. Weight in a distant band can pull a mark far out, and the centre too.", "Densities of states are of both spins, and are converged to about 5%, except beside narrow peaks and in dips. Those at the Fermi level are averaged over about 0.1 eV, so beside a steep edge they take in its tail.", "The rest of the states lies in shells that aren't named, such as most elements' outer s, or in no orbital, as between the atoms. Most metals' empty p shells aren't projected on, so their neighbours' counts and shares take in part of that weight.", "These states are calculated without spin–orbit coupling, which would split In 5p, Pt 5d and Sb 5p."], "structure": {"cell": {"a": 3.985, "c": 22.744}, "sites": [["Pt", "2a", 0, 0, 0], ["Pt", "4d", 0, 0.5, 0.25], ["Pt", "8g", 0, 0.5, 0.0901], ["In", "2b", 0, 0, 0.5], ["Sb", "4e", 0, 0, 0.1687]], "relaxed_in": "r²SCAN", "starting_structure": "a calculated one from the Alexandria database"}, "values": {"filled_shells": {"Pt 5d": {"electrons_per_atom": 9.1, "centre_eV": -3.29, "lower_mark_eV": -5.6, "upper_mark_eV": -1.3}, "In 5s": {"electrons_per_atom": 1.1, "centre_eV": -6.78, "lower_mark_eV": -9.0, "upper_mark_eV": -0.8}, "In 5p": {"electrons_per_atom": 2.1, "centre_eV": -4.69, "lower_mark_eV": -7.5, "upper_mark_eV": -1.2}, "Sb 5s": {"electrons_per_atom": 1.6, "centre_eV": -10.57, "lower_mark_eV": -11.9, "upper_mark_eV": -3.4}, "Sb 5p": {"electrons_per_atom": 3.2, "centre_eV": -4.84, "lower_mark_eV": -7.0, "upper_mark_eV": -1.0}}, "states_at_the_fermi_level_per_eV_per_atom": 0.29, "mean_states_per_eV_per_atom_in_ranges_from_the_fermi_level": {"−1.5 to 0 eV": 0.64, "−0.3 to 0 eV": 0.38, "0 to 0.3 eV": 0.24, "0 to 1.5 eV": 0.36}, "shares_at_the_fermi_level_percent": {"Pt 5d": 57, "Sb 5p": 19, "In 5p": 5, "In 5s": 3, "Sb 5s": 2, "the rest": 14}, "states_at_the_fermi_level_per_eV_per_atom_of_its_element": {"Pt 5d": 0.23, "In 5s": 0.096, "In 5p": 0.15, "Sb 5s": 0.03, "Sb 5p": 0.27}}, "ground_state": {"method": "r²SCAN", "program": "our DFT code", "energy_above_hull_meV_per_atom": 13, "magnetic_order": "none"}, "notes_on_the_results": {"notes": ["Within 1.5 eV of the Fermi level the density of states, per eV and atom and averaged over about 0.1 eV, is highest (1.00) at the lower end of that range. Within 1.5 eV of the Fermi level it is lowest (0.19) at +0.40 eV."]}, "run_times": {"this_property": ["Our DFT code, r²SCAN single point with density of states (10 atoms, 9×9×9 k-mesh, 17×17×17 k-mesh for the density of states): 30 s on 16 vCPUs (AMD EPYC)."]}}